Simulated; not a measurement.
{"formula": "K2HfSe3", "space_group": "Cmcm", "property": "band gap", "method": {"name": "HSE06, without phonons or spin–orbit coupling, but for the values that name the coupling", "program": "dft", "known_error": "In our tests on 150 semiconductors to which it gave 1 to 4 eV, HSE06 missed the measured gap by 0.3 eV on average, and was up to about 1 eV too narrow in ionic ones."}, "notes": ["The change that spin–orbit coupling makes to the gap is from HSE06 made self-consistent with it.", "Coordinates of k are in the reciprocal axes of the conventional cell."], "caution": "The crystal's structure or ground state is in some doubt; see the notes after the results.", "values": {"band_gap_eV": 2.16, "gap_type": "direct", "valence_top_at": "zone-boundary point k = (1, 0, 0)", "conduction_bottom_at": "zone-boundary point k = (1, 0, 0)", "least_direct_gap_eV": 2.16, "band_gap_with_spin_orbit_eV": 2.14, "least_direct_gap_with_spin_orbit_eV": 2.14}, "structure": {"cell": {"a": 12.214, "b": 8.727, "c": 7.068}, "sites": [["K", "8g", 0.16, 0.1689, 0.25], ["Hf", "4c", 0, 0.5872, 0.25], ["Se", "4c", 0, 0.8669, 0.25], ["Se", "8e", 0.3529, 0, 0]], "relaxed_in": "r²SCAN+rVV10", "starting_structure": "a calculated one from the Alexandria database"}, "ground_state": {"method": "r²SCAN+rVV10", "program": "dft", "energy_above_hull_meV_per_atom": 27, "band_gap_eV": 1.69, "band_gap_with_spin_orbit_eV": 1.67, "magnetic_order": "none"}, "notes_on_the_results": {"notes": ["The remaining notes are on the crystal's structure and ground state.", "The crystal lies 27 meV per atom above another structure of this formula, one from OQMD in space group C2/m."]}, "run_times": {"this_property": ["HSE06 single point with band energies, 2 runs (12 atoms): 26 s (3×3×3 k-mesh, bands at 1 k-point) and 48 s (36 k-points, bands at 2 k-points) on 16 vCPUs (Intel Xeon).", "HSE06+SOC single point with band energies (12 atoms, 3×3×3 k-mesh, bands at 1 k-point): 2.0 min on 32 vCPUs (Intel Xeon).", "Together these used 83 vCPU-minutes."]}}